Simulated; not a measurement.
{"formula": "La2MgNiO6", "space_group": "R-3", "property": "electric field gradients and quadrupole couplings", "method": {"name": "r²SCAN+U (U = 2.4 eV on Ni)", "program": "our DFT code", "known_error": "In our tests on 74 crystals, none a known magnet or with a U, 83 quadrupole couplings lay typically 10% from the measured ones, but small ones can be far off, and in four salts with nearly degenerate d orbitals Fe's Mössbauer splittings were mostly 1.6 to 3 times too large."}, "notes": ["The gradients are for atoms at rest. Vzz is the tensor's principal value of largest size. A coupling is the size of eQVzz/h, for the isotope's tabulated quadrupole moment Q (Stone, IAEA, INDC(NDS)-0833, 2021).", "The gradient at Ni is less sure than the known error says. In our repeats of gradients over 0.3 × 10²¹ V/m² that passed our other checks, our DFT code's and VASP's sizes differed by over a quarter at 17 of 48 sites of Ni and 12 of 44 of Ir, against 4% of all others.", "The remaining notes are on the crystal's structure and ground state.", "In a compound of low-spin Fe, Co or Ni without moments, the gap in r²SCAN+U can be too wide as well as too narrow."], "structure": {"cell": {"a": 5.476, "c": 13.177}, "sites": [["La", "6c", 0, 0, 0.2508], ["Mg", "3a", 0, 0, 0], ["Ni", "3b", 0, 0, 0.5], ["O", "18f", 0.0152, 0.4569, 0.2475]], "relaxed_in": "r²SCAN+U (U = 2.4 eV on Ni)", "starting_structure": "a calculated one from the Materials Project"}, "values": {"sites": {"La": {"Vzz_1e21_V_per_m2": 5.05, "asymmetry": 0.0, "Vzz_axis": "along c", "isotope": "139La", "quadrupole_coupling_size_MHz": 25.1, "highest_NQR_line_MHz": 5.39}, "Mg": {"Vzz_1e21_V_per_m2": 0.22, "asymmetry": 0.0, "isotope": "25Mg", "quadrupole_coupling_size_MHz": 1.07, "highest_NQR_line_MHz": 0.32}, "Ni": {"Vzz_1e21_V_per_m2": -0.32, "asymmetry": 0.0, "isotope": "61Ni", "quadrupole_coupling_size_MHz": 1.26, "highest_NQR_line_MHz": 0.631}, "O": {"Vzz_1e21_V_per_m2": 9.87, "asymmetry": 0.09, "isotope": "17O", "quadrupole_coupling_size_MHz": 6.11, "highest_NQR_line_MHz": 1.83}}}, "ground_state": {"method": "r²SCAN+U", "program": "our DFT code", "energy_above_hull_meV_per_atom": 0, "magnetic_order": "none"}, "run_times": {"this_property": ["Our DFT code, r²SCAN+U single point with electric field gradients (10 atoms, 7×7×7 k-mesh): 12 s on 4 vCPUs (AMD EPYC)."]}}